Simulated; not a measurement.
{"formula": "CdAs2", "space_group": "Pna2_1", "property": "effective masses", "method": {"name": "r²SCAN+rVV10 without spin–orbit coupling or phonons, as the bare bands' conductivity masses, averaged over each edge's carriers at 300 K", "program": "The DFT code and BoltzTraP2 26.3.1", "known_error": "In our tests against HSE06 with spin–orbit coupling, r²SCAN's mean masses were 8% off for the electrons of 12 semiconductors and 13% off for the holes of nine, which were mostly too light."}, "notes": ["A carrier's mass is the harmonic mean over directions.", "The distance to the next band is the least at one k-point, among the states within 0.1 eV of the edge.", "Coordinates of k are in the reciprocal axes of the conventional cell.", "The remaining notes are on the crystal's structure and ground state.", "The gap in r²SCAN+rVV10 is typically 20 to 30% too narrow, by our tests."], "caution": "The crystal's structure or ground state is in some doubt; see the notes after the results.", "values": {"electron_mass_mₑ": 0.26, "electron_masses_by_direction_mₑ": {"along b": 0.23, "along c": 0.25, "along a": 0.31}, "electron_density_of_states_mass_mₑ": 0.41, "effective_density_of_conduction_states_at_300_K_per_cm3": 6.6e+18, "conduction_bottom_at": "zone-boundary point k = (0.5, 0.5, 0.5)", "distance_to_the_next_conduction_band_eV": 0.0, "hole_mass_mₑ": 0.66, "hole_masses_by_direction_mₑ": {"along c": 0.51, "along b": 0.65, "along a": 0.96}, "hole_density_of_states_mass_mₑ": 1.8, "effective_density_of_valence_states_at_300_K_per_cm3": 6.3e+19, "valence_top_at": "near k = (0, 0, 0.22)", "distance_to_the_next_valence_band_eV": 0.0}, "measured": ["Measured on CdAs2 (I4122): electron mass 0.2 m_e.", "Measured on CdAs2 (I4122): electron mass 0.58 m_e (in the basal plane, cyclotron resonance).", "Measured on CdAs2 (I4122): electron mass 0.15 m_e (along c, cyclotron resonance).", "Measured on CdAs2 (tetragonal, I4122): hole mass 0.094 m_e (single crystal, longitudinal, cyclotron resonance).", "Measured on CdAs2 (I4122): hole mass 0.094 m_e (along c, cyclotron resonance).", "Measured on CdAs2 (I4122): hole mass 0.346 m_e (in the basal plane, cyclotron resonance).", "Measured on CdAs2 (tetragonal, I4122): hole mass 0.346 m_e (single crystal, transverse, cyclotron resonance)."], "structure": {"cell": {"a": 10.315, "b": 5.673, "c": 5.546}, "sites": [["Cd", "4a", 0.1514, 0.1091, 0], ["As", "4a", 0.0061, 0.7428, 0.1541], ["As", "4a", 0.1292, 0.434, 0.3407]], "relaxed_in": "r²SCAN+rVV10", "starting_structure": "a calculated one from the Alexandria database"}, "ground_state": {"method": "r²SCAN+rVV10", "program": "dft", "energy_above_hull_meV_per_atom": 24, "magnetic_order": "none"}, "notes_on_the_results": {"notes": ["Two bands meet at the conduction bottom.", "The remaining notes are on the crystal's structure and ground state.", "The crystal lies 24 meV per atom above another structure of this formula, one from the Materials Project in space group I4_122."]}, "run_times": {"this_property": ["r²SCAN+rVV10 single point with band energies, 6 runs (12 atoms, 36 k-points): from 8 s (bands at 42 k-points) to 38 s (bands at 252 k-points) on 16 vCPUs (AMD EPYC), summing to 2.9 min.", "r²SCAN+rVV10 single point with band energies (12 atoms, 36 k-points, bands at 2 k-points): 15 s on 4 vCPUs (AMD EPYC).", "BoltzTraP2, band interpolation and Boltzmann transport (12 atoms, 6 bands, 758 irreducible k-points): 19 s on 4 vCPUs (AMD EPYC).", "Together these used 49 vCPU-minutes."]}}